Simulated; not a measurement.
{"title": "Diffusion of Re through Ni₂Al₃, by Al vacancies", "series": ["Guests in Ni₂Al₃, on the Al site", "Re in intermetallic compounds, on a host atom's site"], "method": "Plane-wave PAW DFT in our DFT code, in a neutral periodic cell of the ideal crystal, of fixed size, at 0 K, with no zero-point energy or spin–orbit coupling. The learned potential PET-MAD-S 1.6 proposed starting structures, and gives none of the values. r²SCAN relaxed them with quicker settings: a 2×2×2 k-mesh, a smearing of 0.2 eV, coarser grids, larger cores for a host's late metals, and plane waves that fade out around 390 eV. r²SCAN's energies are single points at those structures, on a 6×6×6 mesh (interpolated from a coarser one) with that cutoff at 510 eV and a search for lower electronic and magnetic states, and are extrapolated from a smearing of 0.1 eV to none. PBEsol, RPBE and optB86b-vdW gave single points on the coarse mesh, with spin only where r²SCAN has moments and with those structures stretched to each one's own lattice, and take r²SCAN's correction for the mesh.", "search": "The potential found 32 forms and tried 110 paths between them. r²SCAN then made 25 relaxations, screened the saddles that could matter by single points, and made 14 climbing-image elastic bands, from bent starts. No saddle's vibrations were calculated. The search allows one vacancy, within 5.2 Å of the guest, and at most one host atom on a wrong site, so it leaves out clusters of vacancies. This is diffusion through the perfect lattice, while in a real film grain boundaries are often much faster.", "definitions": "The migration barrier is the highest saddle of the lowest path found on which the guest can travel without end, over the defect's lowest form. The pair has to travel as a whole, so the vacancy must also get round the guest, or leave it and come back. A binding energy is positive where the two attract. The activation energies are the highest saddle over the lone guest on its site, with and without the cost of making the vacancy, and hold at low temperature while few guests are paired. But where a vacancy costs less than the binding energy, most guests on these sites are paired in equilibrium, so the one with equilibrium vacancies counts from the pair, and equals the migration barrier. Clusters aren't allowed for. A guest that prefers another sort of site has to pay that difference too. A removed host atom goes to a reservoir at either of two limits. Each is where the host meets that pure element (face-centred cubic Ni; face-centred cubic Al) or, if that comes first, where the other element's vacancies cost nothing. Each method has its own limits, which are named as in r²SCAN. These are outer bounds, which ignore antisites, the host's other compounds and any that the guest would form. A relaxation volume is by how much the defect would swell the crystal at a fixed shape (which the bulk modulus also assumes), and directions are on the conventional cell's three axes.", "known_errors": "Against measurements, the main method's activation energies with equilibrium vacancies, taken at a pure element's chemical potential or midway between the two and not at these records' narrower limits, were 51% off on average (2.25 eV, and at worst 101% too high, for Mo in MoSi₂) for 10 cases in TiC, ZrC, NbC, NiAl, MoSi₂, TiSi₂, CoSi₂ and TiN, and 9 were too high. That misses our mark for the values. The other functionals erred alike. The cell's size and the search's limits explain a part. The rest, which wasn't tested, is probably that real samples are off stoichiometry, and diffuse by clusters of defects or along boundaries. So diffusion in a real film may be many decades faster. The barrier wasn't checked apart from the other terms. In tests, a final mesh 1.6 times as dense moved 9 barriers by 0.01 eV on average (0.4% of their size, and 0.03 eV at most), and 21 vacancies' formation energies by 0.03 eV on average (1.4% of their size, and 0.13 eV at most). Cells of twice the size moved 14 barriers by 0.09 eV on average (3.0% of their size, and 0.39 eV at most), and 12 vacancies' formation energies by 0.07 eV on average (2.3% of their size, and 0.29 eV at most). VASP in our DFT code's place moved 7 barriers by 0.01 eV on average (0.3% of their size, and 0.02 eV at most), and 4 vacancies' formation energies by 0.01 eV on average (0.3% of their size, and 0.02 eV at most). The search can miss a lower path or form. Of 53 routes that a test searched again, twice as hard and with other potentials, 4 ended with a saddle or a resting form over 0.1 eV lower, and 2 with one that much higher, by up to 23% of the barrier. Binding energies are less sure in proportion. The denser mesh moved 7 of them by 0.03 eV on average (9% of their size, and 0.06 eV at most), and the larger cells moved 10 by 0.04 eV (10%, and 0.14 eV at most).", "doubts": ["Some of these results are doubtful; see the notes after them."], "host": {"name": "Ni₂Al₃", "structure": "Ni₂Al₃ type", "space_group": "P-3m1 (164)", "r²SCAN lattice constants, Å": [4.005, 4.005, 4.869], "r²SCAN bulk modulus, GPa": 145, "supercell": "90 sites, at least 11.96 Å from their images", "formation energy, eV per atom": {"r²SCAN": -0.64, "PBEsol": -0.62, "RPBE": -0.6, "optB86b-vdW": -0.62}, "r²SCAN mean Bader charges, e": {"Ni": -2.75, "Al": 1.83}, "r²SCAN chemical potentials, in eV from the pure elements'": {"Ni-rich": {"Ni": 0.0, "Al": -1.06}, "Al-rich": {"Ni": -1.6, "Al": 0.0}}}, "values": {"migration barrier, eV": {"r²SCAN": 1.47, "PBEsol": 1.51, "RPBE": 1.33, "optB86b-vdW": 1.4}, "vacancy's formation energy, eV": {"against pure Al": {"r²SCAN": 3.22, "PBEsol": 3.15, "RPBE": 2.77, "optB86b-vdW": 2.96}, "Ni-rich": {"r²SCAN": 2.15, "PBEsol": 2.12, "RPBE": 1.78, "optB86b-vdW": 1.93}, "Al-rich": {"r²SCAN": 3.22, "PBEsol": 3.15, "RPBE": 2.77, "optB86b-vdW": 2.96}}, "activation energy with equilibrium vacancies, eV": {"Ni-rich": {"r²SCAN": 3.26, "PBEsol": 3.15, "RPBE": 2.82, "optB86b-vdW": 2.94}, "Al-rich": {"r²SCAN": 4.33, "PBEsol": 4.18, "RPBE": 3.81, "optB86b-vdW": 3.97}}, "binding energy of the lowest pair, eV": {"r²SCAN": 0.36, "PBEsol": 0.48, "RPBE": 0.29, "optB86b-vdW": 0.39}, "activation energy at a fixed concentration of vacancies, eV": {"r²SCAN": 1.11, "PBEsol": 1.03, "RPBE": 1.04, "optB86b-vdW": 1.01}, "the path's highest hop that moves the guest": {"in which": "the guest moves 1.99 Å", "its top over the lowest pair, eV": {"r²SCAN": 1.47, "PBEsol": 1.51, "RPBE": 1.33, "optB86b-vdW": 1.4}}, "directions": "That barrier is for travel within the (0 0 1) plane or any equivalent. A vacancy that goes further than 5.2 Å from the guest wasn't tried, and might open more directions at that barrier.", "migration barrier in all three dimensions (an upper bound), eV": {"r²SCAN": 1.75, "PBEsol": 1.76, "RPBE": 1.6, "optB86b-vdW": 1.67}, "agreement": "r²SCAN, PBEsol, RPBE and optB86b-vdW put the migration barrier from 1.33 to 1.51 eV, a spread of 12% of r²SCAN's value."}, "rates": {"about": "Each is log₁₀ of a rate in s⁻¹, as ν exp(−E/kT) with that functional's energy. ν is 2.9 THz, the frequency in a sine-shaped well of the limiting hop's r²SCAN height, length and mass. That leaves out the entropy and the number of equivalent hops, which can add two or more decades, and an error of 0.1 eV is 0.75 decades at 400 °C.", "one pair's passages over the highest saddle": {"100 °C": {"r²SCAN": -7.4, "PBEsol": -7.9, "RPBE": -5.5, "optB86b-vdW": -6.5}, "400 °C": {"r²SCAN": 1.5, "PBEsol": 1.2, "RPBE": 2.5, "optB86b-vdW": 2.0}, "800 °C": {"r²SCAN": 5.6, "PBEsol": 5.4, "RPBE": 6.2, "optB86b-vdW": 5.9}}}, "the lowest form, in r²SCAN": {"form": "The guest is on a site of Al, 0.15 Å from its centre. Empty or shared site: Ni (2.3 Å from the guest). An atom of Ni (3.9 Å from the guest) stands on a site of Al.", "guest's nearest atoms' distances, Å": {"Ni": [2.39, 2.43, 2.43, 2.48], "Al": [2.77, 2.78, 2.79, 2.79, 2.8, 2.8]}, "guest's Bader charge, e": -0.6, "guest's Bader volume, Å³": 22.4, "guest's moment, μB": 0.0, "relaxation volume, Å³": -7.0, "atoms around the guest (x y z from it, Å)": "Ni 0.00 -2.25 -0.80; Ni -1.96 1.15 -0.85; Ni 1.96 1.15 -0.85; Ni 0.00 0.02 2.48; Al 0.00 2.33 -1.50; Al 0.00 -2.27 1.60; Al -1.89 -1.12 -1.73; Al 1.88 -1.12 -1.73; Al 1.99 1.17 1.58; Al -1.99 1.17 1.58"}, "the highest saddle, in r²SCAN": {"on a hop in which": "the guest moves 1.99 Å", "guest's nearest atoms' distances, Å": {"Ni": [2.34, 2.34, 2.47, 2.51], "Al": [2.59, 2.59]}, "guest's Bader charge, e": -0.61, "guest's Bader volume, Å³": 22.9, "guest's moment, μB": 0.55, "relaxation volume, Å³": -4.4, "atoms around the guest (x y z from it, Å)": "Ni 2.08 -0.19 1.06; Ni -2.08 -0.19 1.06; Ni 0.00 0.86 2.32; Ni 0.00 0.91 -2.34; Al -2.13 -0.16 -1.48; Al 2.13 -0.16 -1.48; Al -1.91 -2.44 0.01; Al 1.91 -2.44 0.01; Al -1.98 2.12 1.64; Al 1.98 2.12 1.64; Al 0.00 -1.35 -3.11; Al 0.00 3.13 -1.35; Ni 0.00 3.31 1.03"}, "path": {"about": "Energies here are r²SCAN's with the quicker settings, over form A, which is the lowest with the final ones. These hops can be repeated without end, and each round advances the guest by 3.47 Å along [1 -1 0] on average.", "forms": {"A": {"energy, eV": 0.0, "form": "The guest is on a site of Al, 0.15 Å from its centre. Empty or shared site: Ni (2.3 Å from the guest). An atom of Ni (3.9 Å from the guest) stands on a site of Al."}, "B": {"energy, eV": 0.28, "form": "The guest is on a site of Al, 0.05 Å from its centre. Empty site: Al (4.1 Å from the guest)."}, "C": {"energy, eV": 0.23, "form": "The guest is on a site of Al, 0.06 Å from its centre. Empty site: Al (2.8 Å from the guest)."}, "D": {"energy, eV": 0.52, "form": "The guest lies off the sites, 1.85 Å from the nearest. Empty sites: Al (1.8 Å from the guest), Al (2.0 Å from the guest)."}, "E": {"energy, eV": 0.7, "form": "The guest is on a site of Al, 0.07 Å from its centre. Empty site: Al (2.8 Å from the guest)."}, "F": {"energy, eV": 0.63, "form": "The guest is on a site of Al, 0.04 Å from its centre. Empty site: Al (3.9 Å from the guest)."}}, "hops": [{"from": "A", "to": "B", "in which": "an atom of Ni moves 2.52 Å", "top, eV": 1.1}, {"from": "B", "to": "C", "in which": "an atom of Al moves 2.77 Å", "top, eV": 1.3}, {"from": "C", "to": "D", "in which": "the guest moves 1.99 Å", "top, eV": 1.48}, {"from": "D", "to": "E", "in which": "the guest moves 1.79 Å", "top, eV": 1.19}, {"from": "E", "to": "F", "in which": "an atom of Al moves 2.36 Å", "top, eV": 1.3}, {"from": "F", "to": "E", "in which": "an atom of Al moves 2.36 Å", "top, eV": 1.3}, {"from": "E", "to": "D", "in which": "the guest moves 1.79 Å", "top, eV": 1.19}, {"from": "D", "to": "C", "in which": "the guest moves 1.99 Å", "top, eV": 1.48}, {"from": "C", "to": "B", "in which": "an atom of Al moves 2.77 Å", "top, eV": 1.3}, {"from": "B", "to": "A", "in which": "an atom of Ni moves 2.52 Å", "top, eV": 1.1}]}, "notes_on_the_results": {"doubts": ["The host's atoms are arranged otherwise in the lowest pair than round the lone vacancy. The other methods take r²SCAN's choice for each, which may itself make their binding energies differ."]}, "run_times": ["r²SCAN relaxation of the perfect supercell, in our DFT code (90 atoms): 26 s on 16 vCPUs (AMD EPYC).", "r²SCAN single points at the full cutoff, on the fine mesh with a search for lower electronic states, and on the coarse mesh, in our DFT code, 9 runs (89 to 90 atoms): 25 to 36 s each on one H100.", "single points in PBEsol, RPBE, optB86b-vdW, in our DFT code, 4 runs (89 to 90 atoms): 9 to 58 s each on one H100.", "relaxations of a reference crystal or molecule in each functional, in our DFT code, 8 runs (1 to 5 atoms): 6 to 34 s each on 8 vCPUs (AMD EPYC, Intel Xeon).", "a search for forms and paths with the learned potential PET-MAD-S 1.6, which only proposes structures (89 atoms): 1,257 s on 8 vCPUs (AMD EPYC).", "a stretch of the search for the lowest path, which is many r²SCAN relaxations and elastic bands, in our DFT code (89 atoms): 609 s on one H100.", "a search for single sites' forms with the learned potential PET-MAD-S 1.6, which only proposes structures, 2 runs (89 to 90 atoms): 131 to 449 s each on 4 vCPUs (AMD EPYC).", "r²SCAN relaxations of one site, in our DFT code, 2 runs (89 to 90 atoms): 208 to 390 s each on 8 vCPUs (AMD EPYC, AMD EPYC 9755)."]}